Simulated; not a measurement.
{"formula": "IrIn2SnBr", "space_group": "P4/mmm", "property": "band gap", "method": {"name": "HSE06, without phonons or spin–orbit coupling, but for the values that name the coupling", "program": "dft", "known_error": "In our tests on nine compounds of Pd, Pt or Ir without moments, none an oxide, fluoride or chloride, HSE06 missed the measured gap by 0.3 eV on average, either way."}, "notes": ["In our tests on eight semiconductors of Ru or Ir, HSE06's gaps were 0.3 eV wider than measured on average, and r²SCAN's were the nearer in six.", "The change that spin–orbit coupling makes to the gap is from HSE06 made self-consistent with it.", "The remaining notes are on the crystal's structure and ground state.", "The ground state's two gaps alone don't show whether spin–orbit coupling has inverted the bands."], "caution": "Some of these results are doubtful; see the notes after them.", "structure": {"cell": {"a": 5.194, "c": 5}, "sites": [["Ir", "1a", 0, 0, 0], ["In", "2f", 0, 0.5, 0], ["Sn", "1b", 0, 0, 0.5], ["Br", "1d", 0.5, 0.5, 0.5]], "relaxed_in": "r²SCAN+rVV10", "starting_structure": "a calculated one from the Open Quantum Materials Database"}, "values": {"band_gap_eV": 0.27, "gap_type": "direct", "valence_top_at": "R", "conduction_bottom_at": "R", "least_direct_gap_eV": 0.27, "band_gap_with_spin_orbit_eV": 0.36, "least_direct_gap_with_spin_orbit_eV": 0.36}, "ground_state": {"method": "r²SCAN+rVV10", "program": "dft", "energy_above_hull_meV_per_atom": 9, "band_gap_eV": 0.0, "band_gap_with_spin_orbit_eV": 0.12, "magnetic_order": "none"}, "notes_on_the_results": {"notes": ["In so narrow a gap the coupling may have inverted the bands, which this calculation doesn't check.", "The remaining notes are on the crystal's structure and ground state.", "The ground state's bands, in r²SCAN+rVV10, touch or overlap only slightly, and that functional can close a real gap."]}, "run_times": {"this_property": ["HSE06 single point with band energies, 3 runs (5 atoms, 108 k-points): from 14 s (bands at 5 k-points) to 16 s (bands at 1 k-point) on 16 vCPUs (Intel Xeon), summing to 45 s.", "HSE06 single point (5 atoms, 108 k-points): 6 s on 16 vCPUs (AMD EPYC).", "HSE06+SOC single point (5 atoms, 108 k-points): 58 s on 16 vCPUs (Intel Xeon).", "HSE06+SOC single point with band energies, 2 runs (5 atoms, 108 k-points, bands at 5 k-points): 46 s to 1.8 min each on 16 vCPUs.", "Together these used 70 vCPU-minutes."]}}